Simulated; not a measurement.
{"formula": "Ca2Sb2S5", "space_group": "P2_1/c", "property": "point defect", "of": {"defect": "Sb on Ca's site", "site": ["Ca", "4e", 0.1059, 0.2211, 0.3068]}, "method": {"name": "r²SCAN+rVV10 supercell at one k-point, searched from several starting structures in PBEsol, corrected for its size, and set against HSE06's band edges", "program": "VASP 6.6.1, with our DFT code for the band edges and the permittivity, and pydefect 0.10.1 for the correction"}, "notes": ["Charges from +3 to −3 were calculated, in a supercell of 72 atoms whose images lie 11.4 Å apart. There, at one mean-value k-point, away from Γ, VASP relaxed 29 defect structures with PBEsol, and then, with r²SCAN+rVV10, the best at each charge that the defect held. A relaxation stops, often at its first step in the second functional, once it is predicted to gain under 4 meV more in the first or 8 meV in the second, and that gain is counted. One that runs out of steps may have up to 50 meV left. The size correction (after Kumagai and Oba) uses a static permittivity of 12.1 to 19.0 by axis. Of two sites it is on the one that is lowest at a charge of +3, by 0.01 eV in PBEsol. Its other charges were started only there, and on another site its levels may differ.", "The remaining notes are on the crystal's structure and ground state.", "The gap in r²SCAN+rVV10 is typically 20 to 30% too narrow, by our tests."], "caution": "Some of these results are doubtful; see the notes after them.", "structure": {"cell": {"a": 15.04, "b": 5.689, "c": 11.33, "beta": 111.17}, "sites": [["Ca", "4e", 0.1059, 0.2211, 0.3068], ["Ca", "4e", 0.3342, 0.231, 0.1672], ["Sb", "4e", 0.124, 0.7421, 0.5721], ["Sb", "4e", 0.3846, 0.6596, 0.9467], ["S", "4e", 0.0976, 0.7225, 0.2754], ["S", "4e", 0.1209, 0.191, 0.0633], ["S", "4e", 0.2983, 0.7309, 0.1581], ["S", "4e", 0.3044, 0.2206, 0.4033], ["S", "4e", 0.4998, 0.0111, 0.6534]], "relaxed_in": "r²SCAN+rVV10", "starting_structure": "a measured one from the Crystallography Open Database"}, "values": {"host_band_gap_eV": 2.14, "stable_charges": [1, 0, -1, -3], "transition_levels": [{"charges": "+1/0", "above_valence_band_eV": 1.58, "below_conduction_band_eV": 0.56}, {"charges": "0/-1", "above_valence_band_eV": 1.65, "below_conduction_band_eV": 0.49}, {"charges": "-1/-3", "above_valence_band_eV": 2.03, "below_conduction_band_eV": 0.11}], "formation_energy_with_fermi_level_at_valence_band_top_eV": {"+1": -0.3, "0": 1.28, "-1": 2.93, "-2": 5.26, "-3": 6.99}, "formation_energy_with_fermi_level_in_mid_gap_eV": 0.77, "growth_for_these_energies": {"favours_the_defect": "most", "chemical_potentials_from_elements_at_0_K_eV": {"Sb": 0.0, "Ca": -4.44}, "in_equilibrium_with": ["elemental Sb", "solid CaS from the Materials Project", "solid Sb₂S₃ from the Materials Project"]}, "opposite_growth": {"chemical_potentials_from_elements_at_0_K_eV": {"Sb": -0.8, "Ca": -4.97}, "in_equilibrium_with": ["elemental S", "solid CaS from the Materials Project", "solid Sb₂S₃ from the Materials Project"], "adds_to_formation_energy_eV": 0.27}, "unpaired_electrons": {"+1": 0, "0": 1, "-1": 0, "-3": 0}, "capture_of_a_carrier": {"charge_before": 0, "captures": "hole", "zero_phonon_line_eV": 1.58, "relaxation_energy_eV": 0.54, "mean_phonon_energy_meV": 19, "huang_rhys_factor": 29.0, "classical_barrier_to_nonradiative_capture_eV": 0.5, "emission_peak_if_radiative_eV": 1.04, "emission_width_at_300_K_eV": 0.4}}, "ground_state": {"method": "r²SCAN+rVV10", "program": "our DFT code", "energy_above_hull_meV_per_atom": 1, "magnetic_order": "none"}, "notes_on_the_results": {"notes": ["Aligned by the mean electrostatic potential, HSE06's valence-band top lies 0.21 eV below r²SCAN+rVV10's, and its conduction-band bottom 0.21 eV above r²SCAN+rVV10's, whose gap is 1.72 eV with the supercell's settings. These values leave out spin–orbit coupling, which narrows the ground state's gap by 0.05 eV. Unless it is said below, a deep level stays put while those edges move, so its depth changes by that edge's shift.", "The level (−1/−3) takes more than one electron at once (negative U), and there the charge −2 lies 0.30 eV higher.", "At a charge of +1, it has 6 S at 2.68 to 2.86 Å, where Ca had 6 S at 2.78 to 2.88 Å. At a charge of 0, with one unpaired electron and 44% of the atoms' spin on one Sb, it has 6 S at 2.64 to 3.17 Å, where Ca had 6 S at 2.78 to 2.88 Å, and lies 0.4 Å off the site. At a charge of −1, it has 3 S at 2.52 to 2.91 Å and 1 Sb at 3.05 Å, where Ca had 6 S at 2.78 to 2.88 Å (of which 3 S are now 3.19 to 3.62 Å away), and lies 0.8 Å off the site. At a charge of −3, it has 1 S at 2.42 Å and 1 Sb at 2.87 Å, where Ca had 6 S at 2.78 to 2.88 Å (of which 5 S are now 3.23 to 4.23 Å away), and lies 1.4 Å off the site, and one S atom has moved 0.8 Å away from the defect's site.", "At a charge of 0 the defect can capture a hole from the valence-band top, which frees 1.58 eV. The atoms then move, by 5.9 amu^½ Å in mass-weighted distance, and give 0.54 eV to phonons, so the emission peaks at 1.04 eV. Of that relaxation, 0.11 eV is the correction for the cell's size, mostly for the ions' polarisation beyond it. The motion and its forces are only those within the cell. By the forces that set off that motion, the phonons' mean energy is 19 meV, and so the Huang–Rhys factor is 29. That makes the band 0.24 eV wide at half its height in the cold, and 0.40 eV at 300 K. The two states' parabolas cross 0.50 eV up, which is the classical barrier to capture without light. Any error in HSE06's gap passes into these energies. Stiff modes rule the phonons' mean energy, so the Huang–Rhys factor is a lower bound. In our tests in GaN, this method's emission peaks were 0.15 to 0.9 eV too low.", "That near the conduction-band bottom, and at so high a charge, (−1/−3) may not lie in the gap at all, given the error of the correction for the cell's size.", "With the Fermi level less than 0.30 eV above the valence-band top its energy is below zero, so it would form until it had pushed the Fermi level back.", "The level (−1/−3) lies inside r²SCAN's own conduction band, and would leave the gap if it moved with that edge to HSE06's. The charge 0 is stable by only 0.03 eV, which is within this method's error, so it may not be stable at all. Only the nearest neighbours are listed, so longer bonds may be left out."], "on_the_method": {"known_error": "This sort of defect wasn't checked systematically, but donors' levels deeper than 0.1 eV were 0.4 eV from measured ones on average, and anion vacancies' 0.6 eV; formation energies were 0.5 eV off for Schottky and Frenkel pairs, nearly all in halides, and a like calculation of neutral oxygen vacancies was 0.8 eV off."}}, "run_times": {"this_property": ["Our DFT code, r²SCAN single point (36 atoms, 12 k-points): 28 s on 4 vCPUs (AMD EPYC).", "Our DFT code, r²SCAN single point (36 atoms, 48 k-points): 23 s on 16 vCPUs (AMD EPYC).", "Our DFT code, r²SCAN single point with band energies, 6 runs (36 atoms, 12 k-points): from 13 s (bands at 10 k-points) to 52 s (bands at 60 k-points) on 16 vCPUs (AMD EPYC), summing to 2.6 min.", "Our DFT code, HSE06 single point with band energies (36 atoms, 12 k-points, bands at 2 k-points): 3.6 min on 32 vCPUs (Intel Xeon).", "Our DFT code, r²SCAN single point with band energies (36 atoms, 30 k-points, bands at 4 k-points): 25 s on 16 vCPUs (Intel Xeon).", "Our DFT code, r²SCAN DFPT Γ-point phonons, permittivity and Born charges with their ground state (36 atoms, 18 k-points): 92 min on 16 vCPUs (Intel Xeon).", "pydefect, finite-size charge corrections, 41 runs: 1 to 5 s each on 4 vCPUs, summing to 97 s.", "Its runs, timed or not, include those on the perfect crystal, and any on an element, but not those behind its hull of competing phases."]}}